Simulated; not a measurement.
{"formula": "PbWO4", "space_group": "I4_1/a", "property": "the band gap as a Kohn–Sham gap plus an explicit derivative discontinuity", "method": {"name": "the GLLB-SC potential, starting from the crystal as relaxed in r²SCAN", "program": "GPAW 26.7.0", "run_in": "GLLB-SC", "in_general": "Kuisma and colleagues' potential (2010) models exact exchange, and jumps when an electron is added. It runs self-consistently on the ground state's structure, in any antiferromagnetic order, without spin–orbit coupling. Against measured gaps (Tran and Blaha's list, 2017), at measured cells, ours err by 0.35 eV without bias for 29 common s–p semiconductors. They average 0.8 eV too high for 19 wide-gap insulators, and 0.9 too low for four copper(I) compounds. GPAW gives the levels and the discontinuity, and our own scripts find the band edges. Any check in JDFTx uses pseudopotentials from an atomic solver of our own, since it can't read GPAW's files."}, "values": {"band_gap_in_GLLB-SC_in_eV": 5.02, "excess_of_the_least_direct_gap_over_the_band_gap_in_GLLB-SC_in_eV": 0.11}, "structure": {"origin_choice": 2, "cell": {"a": 5.482, "c": 12.029}, "sites": [["Pb", "4a", 0, 0.25, 0.125], ["W", "4b", 0, 0.25, 0.625], ["O", "16f", 0.1412, 0.0182, 0.7073]], "relaxed_in": "r²SCAN", "starting_structure": "a measured one from the Crystallography Open Database"}, "notes_on_the_results": {"notes": ["Band gap in GLLB-SC, by GPAW, on the structure that r²SCAN gave: 5.02 eV, indirect, from a point near k = (0.32, 0.41, 0) to a point near k = (0.48, 0.02, 0). The least direct gap is 5.13 eV, at a point near k = (0.47, 0, 0). Here k is in the reciprocal axes of the conventional cell.", "The Kohn–Sham levels lie 3.89 eV apart, and the derivative discontinuity raises the empty ones by 1.13 eV.", "Band gap in r²SCAN itself, by our DFT code in the ground state: 3.67 eV, indirect, from a point near k = (0.34, 0.4, 0) to a point near k = (0.48, 0.02, 0)."]}, "run_times": {"this_calculation": ["GPAW, GLLB-SC ground state and band-edge search (12 atoms, 75 k-points): 2.6 min on 16 vCPUs (AMD EPYC)."]}}